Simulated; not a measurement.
{"material": "amorphous Zr₀.₇B₀.₃O₁.₃₅N₀.₃₄ on 4H-SiC", "family": "amorphous insulators on GaN and silicon carbide", "design": {"channel": "4H-SiC", "host": "Zr", "guest": "B", "share": 0.3, "nitrogen": 0.2}, "what": "one cell of amorphous Zr₀.₇B₀.₃O₁.₃₅N₀.₃₄", "formula": "Zr28B12N14O53", "method": "Quenched from the melt with the learned potential PET-MAD, which also gave the vibrations, and relaxed with its cell in r²SCAN (our DFT code). The gap with vibrations is from one snapshot, so its difference from the gap at rest is noisy. A gap is at Γ. It passes over one filled level for every 20 anions, and up to as many empty ones that are spread over fewer than ten atoms. The optical permittivity is from r²SCAN in VASP.", "check_against_measurements": {"summary": "Barriers for holes were compared with 18 photoemission values from three groups, mostly of simple oxides on GaN. A change of insulator within one group's values was 0.63 eV off, against 1.03 eV for predicting no change, but among the metal oxides alone it was hardly better than predicting no change. Barriers for electrons failed the same check (1.6 eV off, no better than no change), and oxynitrides, the interface's own dipole and the other properties are unchecked.", "properties": {"barrier for holes": {"bar": "missed, with an error in a change of 0.63 eV, where 0.5 was allowed and predicting no change gives 1.03", "least_change_taken_as_resolved": "0.65 eV"}}, "failed": {"barrier for electrons": "an error in a change of 1.63 eV, against a bar of 0.50 and 1.60 for predicting no change"}}, "known_limit": "Against 12 measured cases on GaN and SiC, ten of this method's conduction edges were within about 0.8 eV, as often high as low. MgO's was about 3 eV too low, and that of an oxide of Al and Ti 1.5 eV too high. So a change in the barrier for electrons between insulators was no better than predicting none.", "caveats": ["By our own rule, a cell is partly crystallised if its cations' strongest Bragg peak is over half a perfect crystal's. Glassy ones have 0.15 to 0.4 of it, and some lie between.", "The hybrid's gaps of these glasses can miss those of real films by about 2 eV either way. Silica's is 9.9 eV against a measured 8.9 (Afanas'ev and Stesmans, 2000), and MgO's barriers on GaN are 2.3 eV for holes and 0.1 for electrons, against a measured 1.2 and 2.8 (Supardan and colleagues, 2019)."], "quench_ps": 13.8, "partly_crystallised": false, "density_g_cm3": 4.512, "optical_permittivity_zz": 4.528, "gap_ev": {"r2scan": 3.281, "hse06": 4.183, "dielectric_dependent_pbe0": 4.7, "dielectric_dependent_pbe0_with_vibrations": 4.63}, "cations": {"B": {"anions_around": 2.917, "median_bond_angstrom": 1.404}, "Zr": {"anions_around": 6.179, "median_bond_angstrom": 2.135}}, "largest_force_left_ev_angstrom": 0.054, "structure_from_learned_potential": {"lattice_angstrom": [[11.104, 0.0, 0.0], [0.0, 11.104, 0.0], [0.0, 0.0, 11.104]], "sites_fractional": [["B", 0.0679, 0.9157, 0.8702], ["O", 0.9818, 0.6357, 0.7492], ["O", 0.5123, 0.6536, 0.3157], ["B", 0.8808, 0.0206, 0.0509], ["Zr", 0.7004, 0.6588, 0.3128], ["O", 0.0365, 0.3976, 0.7061], ["O", 0.755, 0.4789, 0.9442], ["Zr", 0.4893, 0.8241, 0.2481], ["O", 0.5842, 0.6751, 0.9762], ["O", 0.087, 0.647, 0.1123], ["O", 0.8877, 0.6946, 1.0], ["O", 0.6318, 0.0886, 0.1208], ["O", 0.2365, 0.4971, 0.2782], ["N", 0.2511, 0.1388, 0.2481], ["Zr", 0.5694, 0.4911, 0.9905], ["B", 0.6213, 0.0765, 0.2419], ["Zr", 0.7239, 0.7727, 0.9406], ["O", 0.4009, 0.5316, 0.505], ["B", 0.9692, 0.3393, 0.1712], ["Zr", 0.5167, 0.0484, 0.9862], ["O", 0.2543, 0.5786, 0.7031], ["B", 0.1868, 0.3158, 0.9253], ["Zr", 0.4572, 0.1816, 0.6931], ["Zr", 0.6595, 0.7241, 0.6145], ["O", 0.2184, 0.9705, 0.1344], ["O", 0.7822, 0.4671, 0.6759], ["O", 0.3174, 0.3064, 0.6835], ["Zr", 0.6378, 0.9961, 0.4716], ["N", 0.2943, 0.8359, 0.6802], ["O", 0.4575, 0.4974, 0.8465], ["O", 0.9945, 0.4869, 0.951], ["N", 0.9643, 0.1606, 0.6073], ["Zr", 0.3864, 0.1248, 0.3967], ["Zr", 0.1395, 0.2481, 0.6389], ["O", 0.3103, 0.922, 0.3831], ["Zr", 0.2348, 0.8192, 0.5105], ["O", 0.6566, 0.9178, 0.656], ["N", 0.5037, 0.096, 0.542], ["N", 0.2584, 0.6657, 0.9431], ["Zr", 0.0527, 0.6092, 0.3182], ["B", 0.2811, 0.0817, 0.1387], ["O", 0.8272, 0.0022, 0.477], ["B", 0.8863, 0.7142, 0.7153], ["Zr", 0.2726, 0.5531, 0.1028], ["Zr", 0.1893, 0.3032, 0.3337], ["Zr", 0.2901, 0.8348, 0.0345], ["O", 0.1492, 0.2422, 0.8476], ["Zr", 0.9638, 0.8138, 0.1413], ["N", 0.5314, 0.0102, 0.3069], ["O", 0.5949, 0.4086, 0.3653], ["Zr", 0.4247, 0.4828, 0.3385], ["Zr", 0.0898, 0.5346, 0.5952], ["B", 0.6997, 0.9694, 0.76], ["O", 0.5442, 0.1524, 0.8441], ["Zr", 0.8715, 0.1813, 0.4332], ["O", 0.175, 0.6593, 0.4687], ["O", 0.6254, 0.8158, 0.4506], ["O", 0.9707, 0.5592, 0.47], ["O", 0.8617, 0.1139, 0.9699], ["O", 0.0935, 0.9317, 0.5027], ["N", 0.9595, 0.0268, 0.1536], ["O", 0.6603, 0.7981, 0.2042], ["N", 0.7716, 0.7178, 0.772], ["O", 0.8494, 0.3336, 0.1335], ["N", 0.3706, 0.3042, 0.3629], ["O", 0.5104, 0.661, 0.6823], ["N", 0.8853, 0.6759, 0.2448], ["O", 0.4385, 0.5071, 0.13], ["O", 0.5894, 0.3315, 0.0817], ["Zr", 0.6865, 0.3327, 0.2242], ["N", 0.8047, 0.0498, 0.7519], ["O", 0.7052, 0.5225, 0.1824], ["Zr", 0.6985, 0.4028, 0.531], ["Zr", 0.0708, 0.6507, 0.9239], ["O", 0.9056, 0.788, 0.6187], ["O", 0.853, 0.2402, 0.7965], ["O", 0.3244, 0.0546, 0.7339], ["O", 0.3594, 0.1116, 0.049], ["O", 0.7034, 0.1451, 0.3154], ["O", 0.6499, 0.9351, 0.8708], ["O", 0.813, 0.3457, 0.3953], ["O", 0.4636, 0.8911, 0.078], ["O", 0.3267, 0.7285, 0.1739], ["O", 0.3751, 0.8916, 0.8682], ["O", 0.0817, 0.821, 0.282], ["B", 0.8417, 0.1763, 0.6717], ["Zr", 0.3647, 0.6975, 0.7903], ["O", 0.2168, 0.1556, 0.4873], ["N", 0.0086, 0.4448, 0.2276], ["O", 0.1455, 0.3797, 0.5064], ["N", 0.0858, 0.8472, 0.9649], ["Zr", 0.9499, 0.966, 0.609], ["O", 0.2275, 0.392, 0.0006], ["Zr", 0.1388, 0.9967, 0.318], ["B", 0.3286, 0.9356, 0.7558], ["Zr", 0.8773, 0.5326, 0.1049], ["B", 0.8387, 0.1275, 0.8529], ["N", 0.022, 0.1524, 0.33], ["O", 0.8304, 0.9094, 0.0339], ["O", 0.0388, 0.2407, 0.1355], ["O", 0.7545, 0.2205, 0.5917], ["B", 0.0015, 0.1391, 0.2002], ["O", 0.5492, 0.3491, 0.6322], ["O", 0.7034, 0.5938, 0.4927], ["Zr", 0.8776, 0.4294, 0.8153], ["Zr", 0.4113, 0.4626, 0.6661], ["O", 0.0506, 0.9718, 0.7731]]}, "structure_after_r2scan": {"lattice_angstrom": [[11.186, -0.186, 0.116], [-0.186, 11.215, -0.116], [0.116, -0.116, 10.942]], "sites_fractional": [["B", 0.0662, 0.9093, 0.8682], ["O", 0.9895, 0.6565, 0.7418], ["O", 0.5203, 0.653, 0.3107], ["B", 0.8959, 0.0216, 0.0578], ["Zr", 0.7069, 0.6632, 0.3184], ["O", 0.0348, 0.4005, 0.7074], ["O", 0.7553, 0.4723, 0.9486], ["Zr", 0.5018, 0.8129, 0.2278], ["O", 0.5897, 0.6648, 0.9822], ["O", 0.0925, 0.6535, 0.111], ["O", 0.8903, 0.6956, 0.0035], ["O", 0.6316, 0.0959, 0.1274], ["O", 0.2423, 0.4893, 0.2737], ["N", 0.2472, 0.141, 0.2429], ["Zr", 0.5694, 0.484, 0.9897], ["B", 0.6203, 0.0697, 0.2482], ["Zr", 0.724, 0.774, 0.9577], ["O", 0.4077, 0.529, 0.5032], ["B", 0.9689, 0.3474, 0.1681], ["Zr", 0.5228, 0.0511, 0.9859], ["O", 0.2534, 0.5775, 0.6967], ["B", 0.1797, 0.3195, 0.922], ["Zr", 0.4563, 0.1852, 0.6939], ["Zr", 0.6678, 0.7246, 0.621], ["O", 0.2219, 0.9641, 0.1379], ["O", 0.7874, 0.4665, 0.6776], ["O", 0.3154, 0.3059, 0.6823], ["Zr", 0.6337, 0.9922, 0.475], ["N", 0.2859, 0.8461, 0.667], ["O", 0.4643, 0.4732, 0.8474], ["O", 0.9919, 0.4919, 0.9453], ["N", 0.9604, 0.1589, 0.6117], ["Zr", 0.3789, 0.1234, 0.3997], ["Zr", 0.1365, 0.2507, 0.6382], ["O", 0.295, 0.9381, 0.383], ["Zr", 0.2162, 0.8281, 0.4993], ["O", 0.6485, 0.9175, 0.6635], ["N", 0.4987, 0.0966, 0.54], ["N", 0.262, 0.6683, 0.9354], ["Zr", 0.0468, 0.6128, 0.3181], ["B", 0.2816, 0.0771, 0.137], ["O", 0.8207, 0.0035, 0.4768], ["B", 0.8849, 0.7187, 0.7151], ["Zr", 0.2759, 0.5576, 0.0996], ["Zr", 0.1925, 0.3065, 0.3292], ["Zr", 0.293, 0.8361, 0.0287], ["O", 0.1403, 0.2429, 0.8457], ["Zr", 0.9725, 0.8145, 0.1423], ["N", 0.5337, 0.9919, 0.3075], ["O", 0.5934, 0.3972, 0.3665], ["Zr", 0.4313, 0.4773, 0.3351], ["Zr", 0.0887, 0.534, 0.5925], ["B", 0.6967, 0.9677, 0.7685], ["O", 0.5498, 0.1453, 0.8374], ["Zr", 0.8675, 0.1814, 0.438], ["O", 0.1708, 0.66, 0.4642], ["O", 0.6489, 0.81, 0.4513], ["O", 0.968, 0.5515, 0.4705], ["O", 0.875, 0.1113, 0.9764], ["O", 0.0793, 0.9391, 0.5026], ["N", 0.9745, 0.0343, 0.1604], ["O", 0.6712, 0.7881, 0.1833], ["N", 0.775, 0.7209, 0.7827], ["O", 0.8512, 0.3315, 0.1302], ["N", 0.3693, 0.3018, 0.3622], ["O", 0.5106, 0.664, 0.6911], ["N", 0.8868, 0.681, 0.2485], ["O", 0.4365, 0.5054, 0.1266], ["O", 0.5859, 0.3286, 0.0853], ["Zr", 0.6874, 0.3247, 0.2235], ["N", 0.8021, 0.048, 0.7587], ["O", 0.7102, 0.5163, 0.1945], ["Zr", 0.6991, 0.4026, 0.5315], ["Zr", 0.0738, 0.6522, 0.9191], ["O", 0.884, 0.7844, 0.6084], ["O", 0.8532, 0.2358, 0.8055], ["O", 0.3188, 0.0612, 0.7343], ["O", 0.3627, 0.1038, 0.0463], ["O", 0.6981, 0.1383, 0.3263], ["O", 0.6515, 0.9329, 0.8826], ["O", 0.8106, 0.341, 0.3957], ["O", 0.4713, 0.8882, 0.0635], ["O", 0.3339, 0.729, 0.1684], ["O", 0.3678, 0.8965, 0.8586], ["O", 0.0823, 0.8234, 0.2883], ["B", 0.8402, 0.1748, 0.6777], ["Zr", 0.3548, 0.7113, 0.7697], ["O", 0.2139, 0.1536, 0.4885], ["N", 0.0031, 0.4571, 0.2202], ["O", 0.1468, 0.3792, 0.5052], ["N", 0.0934, 0.8461, 0.963], ["Zr", 0.9368, 0.9653, 0.6106], ["O", 0.2221, 0.3985, 0.9951], ["Zr", 0.1288, 0.0062, 0.3169], ["B", 0.3213, 0.9434, 0.7491], ["Zr", 0.8736, 0.5345, 0.1039], ["B", 0.8425, 0.1236, 0.8608], ["N", 0.0224, 0.1662, 0.3367], ["O", 0.8435, 0.9111, 0.0424], ["O", 0.0444, 0.253, 0.1405], ["O", 0.7546, 0.2201, 0.5998], ["B", 0.0073, 0.1516, 0.2062], ["O", 0.5473, 0.3502, 0.6298], ["O", 0.6998, 0.5889, 0.4964], ["Zr", 0.8745, 0.4213, 0.8172], ["Zr", 0.4111, 0.4614, 0.6679], ["O", 0.0396, 0.9608, 0.7719]]}, "run_times": ["r²SCAN and HSE06 on the channel's crystal in our DFT code (8 atoms): 8 s on 16 vCPUs (Intel Xeon).", "melt, quench and vibrations of the glass with PET-MAD, 6 runs (107 atoms): 848 to 1,834 s each on 4 vCPUs (AMD EPYC, Intel Xeon).", "r²SCAN relaxation of the glass in our DFT code, 6 runs (107 atoms): 286 to 743 s each on 16 vCPUs (Intel Xeon).", "levels of the glass in our DFT code, once with HSE06 and twice with dielectric-dependent PBE0, 6 runs (107 atoms): 267 to 460 s each on 16 vCPUs (Intel Xeon).", "melt and quench of the insulator on the channel with PET-MAD, 10 runs (286 atoms): 586 to 2,228 s each on 16 vCPUs (AMD EPYC, Intel Xeon).", "r²SCAN relaxation of the stack in our DFT code, 10 runs (382 atoms): 258 to 573 s each on 16 vCPUs (Intel Xeon)."]}